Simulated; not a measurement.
{"formula": "Hf4ZrMo", "space_group": "C2/m", "property": "relaxed structure and formation energy", "method": {"name": "r²SCAN", "program": "dft", "known_error": "On alloys and other crystals with few anions or none in our tests, it missed measured formation enthalpies by 0.05 eV per atom and volumes by 1.5% on average. Its competing phases and elements may have used any of our builds. Put on one zero, their energies agreed within 0.13 meV per atom in nine of ten, but about one magnetic run in fifty ended in another state."}, "notes": ["A learned potential took the relaxation's first steps, and DFT finished it. No distortion of lower symmetry was looked for, except any that an order of spins or orbitals brings, so the crystal may be unstable against one.", "The values with spin–orbit coupling rest on a further run, with no atom moved. All the others leave it out.", "The hull is built from a list of measured and predicted phases of these elements, in the same method. Most of those were relaxed by a learned potential and then loosely by DFT, which in a few left the potential's cell as it was.", "In our tests the cohesive energies of 22 transition metals missed by 0.4 eV per atom on average, and a compound carries its elements' errors in proportion.", "The states at the Fermi level are averaged over about 0.1 eV.", "A label such as Hf1 counts that element's sites, in the structure's order.", "The formation energy is relative to hcp Hf, ω-Zr (lower in r²SCAN than its usual form) and bcc Mo.", "Our list of phases has no other structure of this formula, so none was compared."], "values": {"formation_energy_eV_per_atom": 0.017, "energy_above_hull_meV_per_atom": 66, "cohesive_energy_eV_per_atom": 6.11, "band_gap_eV": 0.0, "states_at_fermi_level_per_eV_per_atom": 1.09, "unenhanced_sommerfeld_coefficient_mJ_per_K2_per_mol_of_atoms": 2.57, "density_g_per_cm3": 11.71, "volume_Å3_per_atom": 21.3, "magnetic_order": "none", "formation_energy_with_spin_orbit_eV_per_atom": 0.014, "band_gap_with_spin_orbit_eV": 0.0, "states_at_fermi_level_with_spin_orbit_per_eV_per_atom": 1.09, "dimensions_of_bonding": 3, "is_polar": false, "nearest_neighbours_Å": {"Hf–Mo": 2.76, "Hf–Zr": 3.07}, "neighbours": {"Hf1": "2 Mo at 2.89 Å (72° apart), 3 Zr (2 at 3.18 and 1 at 3.41 Å) and 8 Hf at 3.18 to 3.39 Å", "Hf2": "2 Mo at 2.76 Å, 8 Hf at 3.01 to 3.39 Å and 2 Zr at 3.07 Å", "Zr": "10 Hf (4 at 3.07, 4 at 3.18 and 2 at 3.41 Å) and 2 Zr at 3.39 Å", "Mo": "8 Hf (4 at 2.76 and 4 at 2.89 Å) [cube]"}, "shortest_distances_of_other_pairs_Å": {"Mo–Mo": 3.39, "Zr–Mo": 3.69}, "lowest_mixture_of_other_formulas": [{"formula": "Hf", "share_of_atoms": 0.5}, {"formula": "HfMo2", "space_group": "Fd-3m", "share_of_atoms": 0.25, "formation_energy_eV_per_atom": -0.166, "structure_is_from": "the Materials Project"}, {"formula": "HfZr2", "space_group": "P6/mmm", "share_of_atoms": 0.25, "formation_energy_eV_per_atom": -0.03, "structure_is_from": "OQMD"}], "energy_above_that_mixture_meV_per_atom": 66}, "structure": {"cell": {"a": 10.956, "b": 3.388, "c": 7.371, "beta": 110.93}, "sites": [["Hf", "4i", 0.3332, 0, 0.1943], ["Hf", "4i", 0.3557, 0, 0.6399], ["Zr", "2a", 0, 0, 0], ["Mo", "2c", 0, 0, 0.5]], "relaxed_in": "r²SCAN", "before_relaxation": {"source": "a calculated one from the Alexandria database", "space_group": "C2/m", "cell": {"a": 10.948, "b": 3.389, "c": 7.344, "beta": 110.51}, "sites": [["Hf", "4i", 0.3336, 0, 0.1932], ["Hf", "4i", 0.3542, 0, 0.6421], ["Zr", "2a", 0, 0, 0], ["Mo", "2c", 0, 0, 0.5]]}}, "notes_on_the_results": {"notes": ["No lower state came from starting with parallel or opposed spins."]}, "run_times": {"relaxation_and_ground_state": ["The learned potential PET-MAD, first guess at the structure, which DFT may not use (6 atoms): 10 s on 4 vCPUs (AMD EPYC).", "r²SCAN single point, 12 runs (6 atoms): from 13 s (288 k-points, light settings) to 33 s (288 k-points, spin-polarised, light settings) on 4 vCPUs, summing to 5.0 min.", "r²SCAN single point (12 atoms, 144 k-points, spin-polarised, light settings): 12 s on 16 vCPUs (AMD EPYC).", "r²SCAN relaxation, 2 runs (6 atoms): 12 s (288 k-points, 6 steps) and 18 s (800 k-points, 4 steps) on 16 vCPUs (AMD EPYC).", "r²SCAN single point with band energies (6 atoms, 392 k-points, bands at 488 k-points): 8 s on 16 vCPUs (AMD EPYC).", "r²SCAN single point with density of states (6 atoms, 180 k-points, 1,440-point k-mesh for the density of states): 10 s on 16 vCPUs (AMD EPYC).", "r²SCAN+SOC single point with density of states (6 atoms, 180 k-points, 1,440-point k-mesh for the density of states): 32 s on 16 vCPUs (AMD EPYC).", "Together these used 45 vCPU-minutes."]}}